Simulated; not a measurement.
{"formula": "AlW4S8", "space_group": "F-43m", "property": "electric field gradients and quadrupole couplings", "method": {"name": "r²SCAN", "program": "dft", "known_error": "In our tests on 74 crystals, none a known magnet or with a U, 83 quadrupole couplings lay typically 10% from the measured ones, but small ones can be far off, and in four salts with nearly degenerate d orbitals Fe's Mössbauer splittings were mostly 1.6 to 3 times too large."}, "notes": ["The gradients are for atoms at rest. Vzz is the tensor's principal value of largest size. A coupling is the size of eQVzz/h, for the isotope's tabulated quadrupole moment Q (Stone, IAEA, INDC(NDS)-0833, 2021). A site's number counts its element's sites in the structure's order.", "Spin–orbit coupling is left out, which can move the gradients at and beside W. In our tests it moved some heavy elements' by next to nothing, and Bi's in Bi₂Se₃ by over half.", "We haven't compared a gradient at W with measurement, so the known error doesn't cover it.", "The gradients are those of the magnetic state, whose order, uneven filling of the orbitals or slight distortion can give a site a gradient or an asymmetry that the structure's symmetry forbids. Where it makes a site's atoms differ, the largest is given. An NQR line leaves out the hyperfine field of that order, which would split it."], "caution": "Some of these results are doubtful; see the notes after them.", "values": {"sites": {"Al": {"Vzz_1e21_V_per_m2": 0.0}, "W": {"Vzz_1e21_V_per_m2": 0.96, "asymmetry": 0.0}, "S1": {"Vzz_1e21_V_per_m2": 2.59, "asymmetry": 0.0, "Vzz_axis": "along ⟨111⟩ (towards a neighbouring Al)", "isotope": "33S", "quadrupole_coupling_size_MHz": 4.34, "highest_NQR_line_MHz": 2.17}, "S2": {"Vzz_1e21_V_per_m2": -3.14, "asymmetry": 0.0, "Vzz_axis": "along ⟨111⟩", "isotope": "33S", "quadrupole_coupling_size_MHz": 5.27, "highest_NQR_line_MHz": 2.63}}}, "structure": {"cell": {"a": 9.76}, "sites": [["Al", "4a", 0, 0, 0], ["W", "16e", 0.3982, 0.3982, 0.3982], ["S", "16e", 0.1345, 0.1345, 0.1345], ["S", "16e", 0.6344, 0.6344, 0.6344]], "relaxed_in": "r²SCAN", "starting_structure": "a guess, made by putting other elements into a known structure and scaling its cell"}, "ground_state": {"method": "r²SCAN", "program": "dft", "energy_above_hull_meV_per_atom": 72, "magnetic_order": "ferromagnetic"}, "notes_on_the_results": {"notes": ["By Löwdin's projections, S1's p orbital along the axis of Vzz holds 1.50 electrons, and the two across it 1.59 each on average; S2's p orbital along the axis of Vzz holds 1.48 electrons, and the two across it 1.42 each on average. These counts move charge from anions to cations, so they compare only between sites with like neighbours, and to about 0.03 electron. In our tests an imbalance of under 0.2 electron followed the gradient poorly.", "At W, a coarser mesh of k-points may change the gradient by up to a quarter, or by 0.04 × 10²¹ V/m² where it is small.", "The remaining notes are on the crystal's structure and ground state.", "DFT often gives a metal weak moments that the real one lacks, so this one's may not be real.", "The ground state's Fermi level lies about 0.1 eV below a gap of about 1.4 eV, with 1 hole between them for every 13 atoms."]}, "run_times": {"this_property": ["r²SCAN single point with electric field gradients (13 atoms, 9×9×9 k-mesh, spin-polarised): 22 s on 16 vCPUs (AMD EPYC).", "r²SCAN single point with electric field gradients (13 atoms, 7×7×7 k-mesh, spin-polarised): 39 s on 4 vCPUs (AMD EPYC).", "r²SCAN single point (13 atoms, 7×7×7 k-mesh, spin-polarised): 42 s on 4 vCPUs (AMD EPYC).", "Together these used 11 vCPU-minutes."]}}